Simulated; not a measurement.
{"formula": "Ca2N2F", "space_group": "C2/c", "property": "electric field gradients and quadrupole couplings", "method": {"name": "r²SCAN", "program": "dft", "known_error": "In our tests on 74 crystals, 83 quadrupole couplings of various elements lay typically 10% from the measured ones, and within 25% four times in five, though small ones can be far off."}, "notes": ["The gradients are for atoms at rest. Vzz is the tensor's principal value of largest size. A coupling is the size of eQVzz/h, for the isotope's tabulated quadrupole moment Q (Stone, IAEA, INDC(NDS)-0833, 2021)."], "caution": "Some of these results are doubtful; see the notes after them.", "structure": {"cell": {"a": 12.488, "b": 4.065, "c": 6.13, "beta": 108.46}, "sites": [["Ca", "8f", 0.1397, 0.1736, 0.1146], ["N", "8f", 0.2186, 0.3738, 0.516], ["F", "4e", 0, 0.9319, 0.25]], "relaxed_in": "r²SCAN", "starting_structure": "a calculated one from the Alexandria database"}, "values": {"sites": {"Ca": {"Vzz_1e21_V_per_m2": 2.42, "asymmetry": 0.92, "isotope": "43Ca", "quadrupole_coupling_size_MHz": 2.39, "highest_NQR_line_MHz": 0.466}, "N": {"Vzz_1e21_V_per_m2": -5.52, "asymmetry": 0.23, "Vzz_axis": "at 87° to its shortest bond (to N)", "isotope": "14N", "quadrupole_coupling_size_MHz": 2.73, "highest_NQR_line_MHz": 2.2}, "F": {"Vzz_1e21_V_per_m2": -1.51, "asymmetry": 0.25}}}, "ground_state": {"method": "r²SCAN", "program": "dft", "energy_above_hull_meV_per_atom": 72, "magnetic_order": "none"}, "notes_on_the_results": {"notes": ["By Löwdin's projections, N's p orbital along the axis of Vzz holds 1.51 electrons, and the two across it 1.23 each on average. These counts move charge from anions to cations, so they compare only between sites with like neighbours, and to about 0.03 electron. In our tests such counts followed large changes of a gradient, but not always those of about 10%.", "At Ca and F, a coarser mesh of k-points may change the gradient by up to a quarter, or by 0.04 × 10²¹ V/m² where it is small.", "Where the asymmetry is near 1, Vzz's sign and axis say little."]}, "run_times": {"this_property": ["r²SCAN single point with electric field gradients, 2 runs (10 atoms): 12 s (1,280 k-points) and 26 s (2,880 k-points) on 16 vCPUs (AMD EPYC).", "r²SCAN single point (10 atoms, 640 k-points): 11 s on 16 vCPUs (AMD EPYC).", "Together these used 13 vCPU-minutes."]}}